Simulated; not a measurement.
{"formula": "DyCuOSe", "space_group": "P4/nmm", "property": "Seebeck coefficient against doping and temperature", "of": {"carriers": "holes"}, "method": {"name": "Boltzmann equation at a constant relaxation time, on HSE06's bands without spin–orbit coupling, as our own script fitted them to its levels and r²SCAN's", "program": "Our DFT code and BoltzTraP2 26.3.1", "known_error": "In our only tests with gaps over 1 eV in r²SCAN, on three oxides and TiCoSb, whose gaps reach 2.2 eV, it fell short of all 14 measured coefficients, typically by a third. Those tests were with spin–orbit coupling. Our checks add no k-points between the lines that a note describes, so a value can occasionally be off by several times what they show, above all where many bands cross near an edge, as in a supercell."}, "notes": ["Each mass is that of one parabolic band with as many holes and the same conductivity or Seebeck coefficient.", "The values without an axis are for grains of all orientations side by side.", "While one sign of carrier conducts, the coefficient depends on how the relaxation time changes with energy, and not on its length. The second set of values has scattering in proportion to the density of states, which in doped crystals missed measurements by more, nearly always falling short, and sometimes had the wrong sign.", "The highest power factor is sought among the dopings of 10¹⁷ to 10²¹ per cm³ that give the coefficient the carriers' own sign, and leave the Fermi level within 0.5 eV of the gap.", "Doping only moves the Fermi level in the static crystal's bands, which is crude at 10²¹ per cm³. Phonon drag and polarons are left out, and whether the crystal can be so doped or so heated isn't calculated.", "The remaining notes are on the crystal's structure and ground state.", "Dy is calculated as trivalent, with its 4f electrons held in the core, so their moment and levels are left out. Its PAW file is pslibrary's, regenerated with an added f projector that was set by agreement with VASP.", "r²SCAN puts Cu's and Ag's filled d levels too high, so such a compound's gap is typically 0.6 to 1.1 eV too narrow, and can close."], "caution": "Some of these results are doubtful; see the notes after them.", "structure": {"origin_choice": 2, "cell": {"a": 3.861, "c": 8.726}, "sites": [["Dy", "2c", 0.25, 0.25, 0.3716], ["Cu", "2a", 0.75, 0.25, 0], ["O", "2b", 0.75, 0.25, 0.5], ["Se", "2c", 0.25, 0.25, 0.8177]], "relaxed_in": "r²SCAN", "starting_structure": "a calculated one from the Materials Project"}, "values": {"net_doping_per_cm3": [1e+18, 1e+19, 1e+20, 1e+21], "seebeck_coefficient_microvolt_per_K": {"300 K": [588, 391, 201, 61], "600 K": [677, 479, 284, 110], "900 K": [726, 528, 331, 146]}, "seebeck_coefficient_with_scattering_by_density_of_states_microvolt_per_K": {"300 K": [537, 340, 151, 33], "600 K": [625, 427, 232, 76], "900 K": [680, 482, 286, 112]}, "seebeck_coefficient_by_axis_microvolt_per_K": {"a": {"300 K": [590, 393, 203, 64], "600 K": [680, 482, 287, 112], "900 K": [729, 530, 334, 147]}, "c": {"300 K": [571, 373, 180, 20], "600 K": [642, 443, 247, 70], "900 K": [694, 495, 299, 125]}}, "conductivity_over_relaxation_time_1e18_per_ohm_m_s": {"300 K": [0.043, 0.42, 4.1, 30], "600 K": [0.035, 0.35, 3.4, 28], "900 K": [0.029, 0.29, 2.9, 25]}, "conductivity_over_relaxation_time_by_axis_1e18_per_ohm_m_s": {"a": {"300 K": [0.057, 0.57, 5.5, 43], "600 K": [0.048, 0.48, 4.7, 39], "900 K": [0.041, 0.41, 4.1, 36]}, "c": {"300 K": [0.013, 0.13, 1.2, 5.7], "600 K": [0.0085, 0.085, 0.8, 4.7], "900 K": [0.0061, 0.061, 0.59, 4.2]}}, "fermi_level_below_the_valence_band_top_eV": {"300 K": [-0.11, -0.05, 0.01, 0.14], "600 K": [-0.29, -0.17, -0.04, 0.12], "900 K": [-0.48, -0.3, -0.12, 0.1]}, "conductivity_mass_in_electron_masses": {"300 K": [0.66, 0.66, 0.69, 0.93], "600 K": [0.81, 0.81, 0.83, 1.0], "900 K": [0.96, 0.96, 0.97, 1.1]}, "seebeck_mass_in_electron_masses": {"300 K": [2.1, 2.1, 2.1, 2.1], "600 K": [2.1, 2.1, 2.1, 2.0], "900 K": [2.0, 2.0, 2.0, 2.0]}, "highest_power_factor_over_relaxation_time_1e10_W_per_m_K2_s": {"300 K": 18, "600 K": 38, "900 K": 55}, "doping_at_that_power_factor_per_cm3": {"300 K": 2e+20, "600 K": 5e+20, "900 K": 7e+20}, "seebeck_coefficient_at_that_power_factor_microvolt_per_K": {"300 K": 148, "600 K": 163, "900 K": 172}, "gap_of_these_bands_eV": 2.4}, "ground_state": {"method": "r²SCAN", "program": "our DFT code", "energy_above_hull_meV_per_atom": 10, "magnetic_order_without_4f_moments": "none"}, "notes_on_the_results": {"notes": ["The bands are r²SCAN's, corrected by a fit to HSE06's own levels at 58 k-points. Near the edges the fit misses a point that is left out of it by about 4 meV, on average.", "The bands have a gap of 2.40 eV, against a gap of 1.73 eV in r²SCAN. The 4f electrons of Dy are held in the core. That leaves out their moments, which would scatter the carriers, and their levels, which may lie in the gap and trap them.", "Within 0.3 eV of their top, the valence bands have maxima at Γ (one valley, shared by 2 bands).", "These bands leave out spin–orbit coupling, which our DFT code can't give with the PAW files that we made to hold 4f in the core. It would change the coefficient wherever it splits or moves a band's edge, and may well split the holes', which several bands share. In VASP's r²SCAN, the bands have a gap of 1.65 eV with it, and a gap of 1.72 eV without.", "The sums count the calculated bands' states within 1.2 eV of the band edges, with BoltzTraP2's limit on the Fermi function's argument (fd._FD_XMAX) set to 60. For the second set, our script finds the mean squared velocity at each energy in bins of 0.005 meV, on up to eight randomly shifted k-meshes.", "BoltzTraP2 interpolated the bands from 442 k-points that symmetry leaves distinct, and misses further points near the edges by about 2 meV. The crystal's lattice planes lie up to 8.7 Å apart, so each k-point near a band edge was put on a line of 12 across the zone, at right angles to those planes. As a check, the sums were repeated with lines of half as many, and with a Fourier series that is smoother from one line to the next, each time with other random shifts. That changes the given tables of Seebeck coefficients and conductivities by 1% or less, with a coefficient's size taken as at least 86 μV/K and at most 500."]}, "run_times": {"this_property": ["Our DFT code, r²SCAN single point with band energies, 6 runs (8 atoms, 72 k-points): from 14 s (bands at 27 k-points) to 32 s (bands at 63 k-points) on 4 vCPUs (Intel Xeon), summing to 2.3 min.", "Gaussian-process model of a hybrid's correction to the bands, 3 runs: 1 to 2 s each on 4 vCPUs (AMD EPYC), summing to 4 s.", "Our DFT code, HSE06 single point with band energies, 2 runs (8 atoms, 75 k-points, light settings): 3.0 min (bands at 20 k-points) and 3.8 min (bands at 26 k-points) on 16 vCPUs (AMD EPYC).", "Our DFT code, r²SCAN single point with band energies (8 atoms, 72 k-points, bands at 246 k-points): 27 s on 16 vCPUs (Intel Xeon).", "BoltzTraP2, band interpolation and Boltzmann transport, 3 runs (8 atoms, 6 bands): from 12 s (347 irreducible k-points) to 14 s (442 irreducible k-points) on 4 vCPUs (AMD EPYC), summing to 38 s.", "BoltzTraP2, band interpolation and search for valleys (8 atoms, 6 bands, 202 irreducible k-points): 3 s on 4 vCPUs (AMD EPYC).", "Together these used 2.2 vCPU-hours."]}}